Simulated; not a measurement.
{"formula": "BaPd(SO4)2", "space_group": "C2/m", "property": "point defect", "of": {"defect": "interstitial Pd"}, "method": {"name": "r²SCAN supercell at one k-point, searched from several starting structures in PBEsol, corrected for its size, and set against HSE06's band edges", "program": "VASP 6.6.1, with our DFT code for the band edges and the permittivity, and pydefect 0.10.1 for the correction"}, "notes": ["Charges from +4 to −2 were calculated, in a supercell of 48 atoms whose images lie 9.6 Å apart. There, at one mean-value k-point, away from Γ, VASP relaxed 15 defect structures with PBEsol, and then, with r²SCAN, the best at each charge that the defect held. A relaxation stops, often at its first step in the second functional, once it is predicted to gain under 4 meV more in the first or 8 meV in the second, and that gain is counted. One that runs out of steps may have up to 50 meV left. The size correction (after Kumagai and Oba) uses a static permittivity of 4.9 to 8.3 by axis.", "Each charge's spin was chosen at a k-point that splits degenerate levels, and in PBEsol unless another came close there, so a higher one may be the true one. Only its likeliest places were calculated, so a lower one may have been missed. Only the nearest neighbours are listed, so longer bonds may be left out.", "The remaining notes are on the crystal's structure and ground state.", "In our tests on compounds of Rh, Ir, Pd, Pt or Au with oxygen or a halogen, the gap in r²SCAN was typically 30 to 50% narrower than HSE06's, which may itself be too wide."], "caution": "Some of these results are doubtful; see the notes after them.", "structure": {"cell": {"a": 10.408, "b": 5.069, "c": 8.14, "beta": 118.7}, "sites": [["Ba", "2a", 0, 0, 0], ["Pd", "2c", 0, 0, 0.5], ["S", "4i", 0.406, 0, 0.232], ["O", "4i", 0.285, 0, 0.2724], ["O", "4i", 0.3637, 0, 0.0317], ["O", "8j", 0.0027, 0.2606, 0.314]], "relaxed_in": "r²SCAN", "starting_structure": "a calculated one from the Alexandria database"}, "values": {"stable_charges": null, "transition_levels": null, "formation_energy_with_fermi_level_at_valence_band_top_eV": null, "formation_energy_with_fermi_level_in_mid_gap_eV": null}, "ground_state": {"method": "r²SCAN", "program": "our DFT code", "energy_above_hull_meV_per_atom": 25, "magnetic_order": "none"}, "notes_on_the_results": {"notes": ["The band edges are HSE06's, by our DFT code, 3.3 eV apart. Aligned by the mean electrostatic potential, HSE06's valence-band top lies 1.08 eV below r²SCAN's, and its conduction-band bottom 0.68 eV above r²SCAN's, whose gap is 1.57 eV with the supercell's settings. Unless it is said below, a deep level stays put while those edges move, so its depth changes by that edge's shift.", "The defect's levels aren't settled, since at a charge of +4, +2, 0 and −1 the whole cell rearranged. Started from the same rearrangement, the perfect supercell gains nothing that matters in PBEsol, so the rearrangement is the defect's own, and reaches too far for this cell.", "The study goes on without counting those runs of the defect, so none of the numbers below is settled. That leaves no calculated state at a charge of +4, +2 and −1, though one there may be stable. It may lie far lower, so any formation energy below may be far too high, and any charge beyond those that were calculated is a guess. As the Fermi level rises through the gap, the defect's charge goes from +1 to 0. (+1/0) lies 2.11 eV above the valence-band top and 1.22 eV below the conduction-band bottom.", "At a charge of +1, with one unpaired electron and 84% of the atoms' spin on one Pd, it has 4 O at 2.23 to 2.31 Å. At a charge of 0, with four unpaired electrons and 82% of the atoms' spin on three Pd, it has 4 O at 2.23 Å.", "Formation energy, not settled: 1.30 eV with the Fermi level in mid-gap (−0.36 eV at the valence-band top and 1.74 eV at the conduction-band bottom), under the conditions of growth that favour the defect most, with a chemical potential, counted from the element at 0 K, of 0.00 eV for Pd, in equilibrium with elemental Pd. Under the conditions that favour it least, it costs 0.56 eV more. Where the energy is below zero, the defect would form until it had moved the Fermi level. These energies put the crystal 25 meV per atom above its competing phases of other formulas, which is within the functional's error, so it is taken as level with them, which narrows the chemical potentials' range or fixes them.", "At a charge of +4, +2, 0 and −1 at least one starting structure didn't settle, or rearranged the whole cell, and is left out. Where Pd has a partly filled d or f shell, its levels are less sure, since r²SCAN misplaces such a shell.", "These further numbers aren't settled. States at a charge of +4, +2, 0 and −1 aren't counted, since the whole cell rearranged. If they are counted, then by r²SCAN's own states, at +4, +2, +1, 0, −1 and −2, (+2/+1) lies 0.66 eV above the valence-band top, (0/−1) lies 0.70 eV below the conduction-band bottom, the uncounted state at a charge of +4 misses being stable by 3.17 eV and the uncounted state at a charge of 0 misses being stable by 0.47 eV. A carrier in a wide orbital is counted from its band edge there, and moves with it from r²SCAN to HSE06. The energy of so spread a hole depends on the cell. At its one k-point, the perfect crystal's highest filled level lies 0.10 eV below the valence-band top."], "on_the_method": {"known_error": "This sort of defect wasn't checked systematically, but donors' levels deeper than 0.1 eV were 0.4 eV from measured ones on average, and anion vacancies' 0.6 eV; formation energies were 0.5 eV off for Schottky and Frenkel pairs, nearly all in halides, and a like calculation of neutral oxygen vacancies was 0.8 eV off."}}, "run_times": {"this_property": ["Our DFT code, r²SCAN single point (12 atoms, 60 k-points): 12 s on 4 vCPUs (Intel Xeon).", "Our DFT code, HSE06 single point with band energies (12 atoms, 60 k-points, bands at 2 k-points): 52 s on 16 vCPUs (Intel Xeon).", "Our DFT code, r²SCAN single point with band energies (12 atoms, 100 k-points, bands at 4 k-points): 12 s on 4 vCPUs (Intel Xeon).", "Our DFT code, r²SCAN DFPT Γ-point phonons, permittivity and Born charges with their ground state (12 atoms, 100 k-points, further k-points of its own for the field's response): 56 s on 16 vCPUs (Intel Xeon).", "pydefect, finite-size charge corrections, 16 runs: 2 to 3 s each on 4 vCPUs (AMD EPYC), summing to 44 s.", "Its runs, timed or not, include those on the perfect crystal, and any on an element, but not those behind its hull of competing phases."]}}